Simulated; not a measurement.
{"formula": "LiAlTe2", "space_group": "I-42d", "property": "Seebeck coefficient against doping and temperature", "of": {"carriers": "electrons"}, "method": {"name": "Boltzmann equation at a constant relaxation time, on r²SCAN's bands with spin–orbit coupling and without rVV10", "program": "The DFT code and BoltzTraP2 26.3.1", "known_error": "In our only tests with gaps over 1 eV in r²SCAN, on three oxides and TiCoSb, whose gaps reach 2.2 eV, it fell short of all 14 measured coefficients, typically by a third."}, "notes": ["BoltzTraP2 interpolated the bands from 137 k-points that symmetry leaves distinct, and misses further points near the edges by about 3 meV.", "Each mass is that of one parabolic band with as many electrons and the same conductivity or Seebeck coefficient.", "The values without an axis are for grains of all orientations side by side.", "While one sign of carrier conducts, the coefficient depends on how the relaxation time changes with energy, and not on its length. The second set of values has scattering in proportion to the density of states, which in doped crystals missed measurements by more, nearly always falling short, and sometimes had the wrong sign.", "Doping only moves the Fermi level in the static crystal's bands, which is crude at 10²¹ per cm³. Phonon drag and polarons are left out, and whether the crystal can be so doped or so heated isn't calculated.", "The remaining notes are on the crystal's structure and ground state.", "The gap in r²SCAN+rVV10 is typically 20 to 30% too narrow, by our tests.", "With spin–orbit coupling a gap in r²SCAN+rVV10 is usually too narrow, so it needn't be nearer the real one than the gap without."], "structure": {"cell": {"a": 6.35, "c": 11.766}, "sites": [["Li", "4a", 0, 0, 0], ["Al", "4b", 0, 0, 0.5], ["Te", "8d", 0.2669, 0.25, 0.125]], "relaxed_in": "r²SCAN+rVV10", "starting_structure": "a measured one from the Crystallography Open Database"}, "values": {"net_doping_per_cm3": [1e+18, 1e+19, 1e+20, 1e+21], "seebeck_coefficient_microvolt_per_K": {"300 K": [-420, -241, -123, -49], "600 K": [-580, -386, -214, -97], "900 K": [-669, -472, -285, -137]}, "seebeck_coefficient_with_scattering_by_density_of_states_microvolt_per_K": {"300 K": [-318, -134, -28, -4], "600 K": [-442, -249, -93, -17], "900 K": [-530, -334, -155, -38]}, "seebeck_coefficient_by_axis_microvolt_per_K": {"a": {"300 K": [-412, -233, -116, -52], "600 K": [-572, -378, -210, -104], "900 K": [-669, -472, -287, -146]}, "c": {"300 K": [-438, -261, -136, -45], "600 K": [-595, -400, -222, -84], "900 K": [-669, -471, -281, -119]}}, "conductivity_over_relaxation_time_1e18_per_ohm_m_s": {"300 K": [0.069, 0.67, 5.8, 42], "600 K": [0.056, 0.55, 5.1, 39], "900 K": [0.046, 0.46, 4.4, 35]}, "conductivity_over_relaxation_time_by_axis_1e18_per_ohm_m_s": {"a": {"300 K": [0.074, 0.72, 5.8, 40], "600 K": [0.057, 0.56, 5.0, 38], "900 K": [0.046, 0.45, 4.3, 35]}, "c": {"300 K": [0.057, 0.58, 5.9, 46], "600 K": [0.055, 0.55, 5.3, 41], "900 K": [0.047, 0.47, 4.5, 35]}}, "fermi_level_above_the_conduction_band_bottom_eV": {"300 K": [-0.05, 0.02, 0.11, 0.31], "600 K": [-0.19, -0.06, 0.07, 0.29], "900 K": [-0.36, -0.18, 0.01, 0.25]}, "conductivity_mass_in_electron_masses": {"300 K": [0.41, 0.42, 0.48, 0.67], "600 K": [0.5, 0.51, 0.55, 0.72], "900 K": [0.61, 0.62, 0.64, 0.81]}, "seebeck_mass_in_electron_masses": {"300 K": [0.56, 0.63, 1.0, 1.7], "600 K": [0.98, 1.0, 1.2, 1.7], "900 K": [1.3, 1.3, 1.4, 1.8]}, "highest_power_factor_over_relaxation_time_1e10_W_per_m_K2_s": {"300 K": 10, "600 K": 37, "900 K": 66}, "doping_at_that_power_factor_per_cm3": {"300 K": 1e+21, "600 K": 1e+21, "900 K": 1e+21}, "seebeck_coefficient_at_that_power_factor_microvolt_per_K": {"300 K": -49, "600 K": -97, "900 K": -137}, "with_a_coefficient_of_at_least_100_microvolt_per_K": {"highest_power_factor_over_relaxation_time_1e10_W_per_m_K2_s": {"300 K": 9.1, "600 K": 37}, "doping_at_that_power_factor_per_cm3": {"300 K": 2e+20, "600 K": 9e+20}, "seebeck_coefficient_at_that_power_factor_microvolt_per_K": {"300 K": -101, "600 K": -101}}, "gap_of_these_bands_eV": 2.52}, "ground_state": {"method": "r²SCAN+rVV10", "program": "dft", "energy_above_hull_meV_per_atom": 0, "magnetic_order": "none"}, "notes_on_the_results": {"notes": ["The bands have a gap of 2.52 eV, against a gap of 2.73 eV without spin–orbit coupling.", "Within 0.3 eV of their bottom, the conduction bands have minima at Γ (one valley), at a point near k = (0.12, 0, 0.99) (4 valleys, 0.09 eV higher), at the zone-boundary point k = (0, 0, 1) (one valley, 0.17 eV higher) and at the zone-boundary point k = (0, 0, 1) (one valley, shared by 2 bands, 0.25 eV higher). Here k is in the reciprocal axes of the conventional cell. Valleys with a barrier of under 15 meV between them count as one.", "The highest power factor is sought among the dopings of 10¹⁷ to 10²¹ per cm³ that give the coefficient the carriers' own sign, and leave the Fermi level within 0.5 eV of the gap. At 300, 600 and 900 K it is still rising at one of those limits. At 300 and 600 K its coefficient is under 100 μV/K in size, so the carriers' own conduction of heat would leave a poor thermoelectric."]}, "run_times": {"this_property": ["r²SCAN single point, 2 runs (8 atoms): 8 s (36 k-points) and 10 s (200 k-points) on 4 vCPUs (AMD EPYC).", "r²SCAN single point with band energies, 2 runs (8 atoms, 36 k-points): 7 s (bands at 10 k-points) and 14 s (bands at 49 k-points) on 4 vCPUs (AMD EPYC).", "r²SCAN+SOC single point with band energies, 3 runs (8 atoms, 36 k-points): from 11 s (bands at 27 k-points) to 22 s (bands at 96 k-points) on 16 vCPUs, summing to 47 s.", "BoltzTraP2, band interpolation and Boltzmann transport (8 atoms, 18 bands, 137 irreducible k-points): 11 s on 4 vCPUs (Intel Xeon).", "BoltzTraP2, band interpolation and search for valleys (8 atoms, 18 bands, 137 irreducible k-points): 3 s on 4 vCPUs (AMD EPYC).", "Together these used 16 vCPU-minutes."]}}